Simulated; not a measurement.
{"formula": "Y2O3", "space_group": "P-3m1", "property": "point defect", "of": {"defect": "F on O's site", "site": ["O", "2d", "1/3", "2/3", 0.6467]}, "method": {"name": "r²SCAN supercell at one k-point, searched from several starting structures in PBEsol, corrected for its size, and set against HSE06's band edges", "program": "VASP 6.6.1, with our DFT code for the band edges and the permittivity, and pydefect 0.10.1 for the correction", "known_error": "Twenty donors' levels were 0.15 eV from measured ones on average, but the seven deeper than 0.1 eV were 0.4 off and the worst 1.4; formation energies were 0.5 eV off for Schottky and Frenkel pairs, nearly all in halides, and a like calculation of neutral oxygen vacancies was 0.8 eV off."}, "notes": ["Charges from +1 to −1 were calculated, in a supercell of 70 atoms whose images lie 9.7 Å apart. There, at one mean-value k-point, away from Γ, VASP relaxed eleven defect structures with PBEsol, and then, with r²SCAN, the best at each charge that the defect held. A relaxation stops, often at its first step in the second functional, once it is predicted to gain under 4 meV more in the first or 8 meV in the second, and that gain is counted. One that runs out of steps may have up to 50 meV left. The size correction (after Kumagai and Oba) uses a static permittivity of 18.7 to 19.1 by axis. Of two sites it is on the one that is lowest at a charge of +1, by 0.02 eV in PBEsol. Its other charges were started only there, and on another site its levels may differ.", "The remaining notes are on the crystal's structure and ground state.", "The gap in r²SCAN is typically 20 to 30% too narrow, by our tests."], "caution": "Some of these results are doubtful; see the notes after them.", "structure": {"cell": {"a": 3.656, "c": 5.847}, "sites": [["Y", "2d", "1/3", "2/3", 0.2492], ["O", "1a", 0, 0, 0], ["O", "2d", "1/3", "2/3", 0.6467]], "relaxed_in": "r²SCAN", "starting_structure": "a calculated one from the Open Quantum Materials Database"}, "values": {"host_band_gap_eV": 5.75, "stable_charges": null, "transition_levels": [{"charges": "+1/0", "above_valence_band_eV": null, "below_conduction_band_eV": null}], "formation_energy_with_fermi_level_at_valence_band_top_eV": {"+1": -3.95, "0": null}, "formation_energy_with_fermi_level_in_mid_gap_eV": -1.07, "growth_for_these_energies": {"favours_the_defect": "most", "chemical_potentials_from_elements_at_0_K_eV": {"F": -6.27, "O": -6.36}, "in_equilibrium_with": ["elemental Y", "solid YOF from the Materials Project"]}}, "ground_state": {"method": "r²SCAN", "program": "our DFT code", "energy_above_hull_meV_per_atom": 55, "magnetic_order": "none"}, "notes_on_the_results": {"notes": ["Aligned by the mean electrostatic potential, HSE06's valence-band top lies 0.73 eV below r²SCAN's, and its conduction-band bottom 0.32 eV above r²SCAN's, whose gap is 4.69 eV with the supercell's settings. Unless it is said below, a deep level stays put while those edges move, so its depth changes by that edge's shift.", "The level (+1/0) isn't settled: at a charge of 0, the search for a trapped electron found only one that has at most a quarter of its orbital on any one atom, and whose depth this method can't give. Whatever that state's energy, the charges +1 and −1 cross 5.30 eV above the valence-band top and 0.44 eV below the conduction-band bottom, so the donor level is at least that deep.", "At a charge of +1, it has 4 Y at 2.28 to 2.54 Å and 3 O at 2.66 Å, where O had 4 Y at 2.20 to 2.32 Å and 3 O at 2.72 Å. At a charge of −1, it has 4 Y at 2.27 to 2.66 Å and 4 O at 2.58 to 2.77 Å, where O had 4 Y at 2.20 to 2.32 Å and 4 O at 2.72 to 2.95 Å.", "These further numbers aren't settled. A state at a charge of 0 isn't counted, since a carrier might trap itself more deeply. If it is counted, then by r²SCAN's own states, at +1, 0 and −1, the metastable (+1/0) lies 0.44 eV below the conduction-band bottom. At a charge of 0 the search for a trapped electron found one that is bound by 0.61 eV, but only 15% of it lies on its leading atom. The distortion that traps the electron costs 1.07 eV, so that its light would peak at 4.07 eV.", "Whether a charge more negative than 0 is stable isn't known, since that turns on an energy that this method can't give.", "These numbers aren't settled, and are only for information. The charges that came out stable are +1 and −1. With the Fermi level at the valence-band top, the formation energy came out at 1.77 eV or less at a charge of 0 and 6.66 eV at −1. A bound isn't a run's energy, but that of the next charge with a weakly bound carrier added. Counted from the valence-band top, the runs put the level (+1/−1) at 5.30 eV.", "F₂ and O₂ are taken as no richer than at 1000 K and 1 bar, and all else is at 0 K. With the Fermi level less than 3.95 eV above the valence-band top its energy is below zero, so it would form until it had pushed the Fermi level back.", "Only the nearest neighbours are listed, so longer bonds may be left out. HSE06 often makes so wide a gap too narrow, by a few tenths of an eV or, in the widest, by over 2 eV, so levels may lie further from one edge or both than is given, and one just inside the true gap may be missed. The edges' error also passes into the formation energies of charged states, and of those with a shallow or localised carrier.", "The remaining notes are on the crystal's structure and ground state.", "The crystal lies 55 meV per atom above another structure of this formula, a measured one (COD 1513300) in space group Ia-3."]}, "run_times": {"this_property": ["Our DFT code, r²SCAN single point (5 atoms, 196 k-points): 2 s on 4 vCPUs (AMD EPYC 9R45).", "Our DFT code, HSE06 single point with band energies (5 atoms, 100 k-points, bands at 2 k-points): 12 s on 16 vCPUs (AMD EPYC).", "Our DFT code, r²SCAN single point with band energies (5 atoms, 320 k-points, bands at 4 k-points): 6 s on 4 vCPUs (AMD EPYC).", "Our DFT code, r²SCAN DFPT Γ-point phonons, permittivity and Born charges with their ground state (5 atoms, 196 k-points, further k-points of its own for the field's response): 24 s on 4 vCPUs (Intel Xeon Platinum 8175M).", "pydefect, finite-size charge corrections, 17 runs: 2 to 4 s each on 4 vCPUs, summing to 46 s.", "Its runs, timed or not, include those on the perfect crystal, and any on an element, but not those behind its hull of competing phases."]}}